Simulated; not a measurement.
{"formula": "Ca2MgPd4Ga3", "space_group": "P-4m2", "property": "optical response and colour of a metal", "method": {"name": "r²SCAN", "program": "dft", "known_error": "In our tests on 21 metals, its reflectance near 633 nm missed the measured one by 4 percentage points in the median, but by 19 to 28 in copper, TiN and AuAl₂, and in an earlier test by 38 in VN."}, "notes": ["The spectrum is that of independent particles, without local fields or spin–orbit coupling. The free electrons' damping isn't calculated, but taken as 0.1 eV. The transitions between bands are smeared by 0.1 eV, and their lifetimes, which would smooth peaks and dips, are left out.", "A reflectance is a flat surface's at normal incidence, and the colour is that of its mirror reflection in daylight. They and ε are means over polarisations. The film is free-standing and has that mean ε, and the sunlight is AM1.5G. The sphere is far smaller than the wavelength, and a value for a range is a mean over photon energy.", "The lowest plasmon is taken as the first energy at which ε₁ rises through zero with an ε₂ under 2, or under 5 if that zero is sharp. The strongest peak of energy loss can lie far higher. Over 8 eV ε₁ often grazes zero, so the plasmon can be many eV wide, and another zero could have counted. Its energy hasn't been tested against measurement."], "values": {"unscreened_plasma_energy_of_free_electrons_eV": 4.41, "least_unscreened_plasma_energy_over_polarisations_eV": 4.35, "polarisation_of_plasmon_and_onset": "none, as they are those of the mean ε", "lowest_plasmon_eV": 10.95, "interband_onset_eV": null, "reflectance_percent": {"450 nm": 58, "550 nm": 69, "633 nm": 72, "650 nm": 72}, "permittivity_at_633_nm": {"ε1": -13, "ε2": 13}, "interband_ε2": {"0.5 eV": 129, "0.75 eV": 53, "1 eV": 36, "1.25 eV": 30, "1.5 eV": 22, "2 eV": 12, "3 eV": 5.5, "5 eV": 4.9}, "plasmonic_quality_−ε1/ε2_at_633_nm": 1.0, "colour_CIELAB": {"L*": 87, "a*": -1, "b*": 10, "C*": 10}, "sunlight_absorbed_by_an_opaque_piece_percent": 30, "daylight_through_a_10_nm_film_percent": 37, "width_of_hyperbolic_range_eV": 0.0, "absorption_of_a_small_sphere_in_water_um2_per_um3": {"400 to 700 nm": 31, "700 to 1350 nm": 4.1}, "mean_interband_ε2_from_800_to_2500_nm": 46}, "structure": {"cell": {"a": 4.123, "c": 11.171}, "sites": [["Ca", "2g", 0, 0.5, 0.2541], ["Mg", "1a", 0, 0, 0], ["Pd", "1c", 0.5, 0.5, 0.5], ["Pd", "1d", 0, 0, 0.5], ["Pd", "2g", 0, 0.5, 0.8538], ["Ga", "1b", 0.5, 0.5, 0], ["Ga", "2g", 0, 0.5, 0.6297]], "relaxed_in": "r²SCAN", "starting_structure": "a calculated one from the Alexandria database"}, "ground_state": {"method": "r²SCAN", "program": "dft", "energy_above_hull_meV_per_atom": 16, "magnetic_order": "none"}, "notes_on_the_results": {"notes": ["The mean ε₁ first rises through zero at 6.86 eV, but with an ε₂ of 2.7 that is too damped to count as a plasmon. With such a loss a zero counts only if its width is under a fifth of its energy, and this one's width is 4.49 eV. The lowest zero that is sharp, or has little loss, is the plasmon at 10.95 eV.", "The mean ε₂ of the transitions between bands is already over 1 at 0.3 eV, the lowest energy that is looked at, so no onset is given. A clear window, in which it stays under 1 just above the plasmon, is looked for only where the plasmon lies under 5 eV.", "At 633 nm, by axis, ε is −11 + 15i across c and −17 + 8.0i along c. Depending on the polarisation, it reflects 68% across c and 82% along c, a contrast of 15 points by the unrounded values.", "Between 0.5 and 5 eV, a small sphere of it in water absorbs with its most prominent peak at 2.88 eV, where its cross-section for each volume is 64 μm² per μm³ and ε is −3.2 + 2.9i for the polarisation that absorbs most. By 5 eV that cross-section has risen further, to 87. The sphere's plasmon needs ε₁ near −3.5 and a small ε₂.", "From 3.20 eV to 4.22 eV, ε₁ is negative for one polarisation and positive for another, and that is the widest of several such stretches. But to count as hyperbolic it has to be larger in size than ε₂ in both, and no such range is 0.05 eV wide. Within that stretch it comes nearest at 3.56 eV, where ε is −2.2 + 6.0i across c and 1.1 + 6.0i along c."]}, "run_times": {"this_property": ["r²SCAN single point with independent-particle optics (10 atoms, 324 k-points, 162-point k-mesh for the optics, 161 bands, k·p interpolation between the k-points): 1.7 min on 4 vCPUs (AMD EPYC)."]}}